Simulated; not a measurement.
{"formula": "Rb2IF7", "space_group": "C2/c", "property": "orbital make-up of the electronic states", "method": {"name": "r²SCAN, with Löwdin's projections of the states", "program": "our DFT code", "known_error": "In our tests on 61 crystals, our DFT code and VASP agreed within 0.05 eV on a centre and 1 point on a share nine times in ten, but another choice of orbitals often changes a share by 10 to 60% of itself, and typically moves a centre by 0.1 eV, or by 0.3 for an early metal's d and 0.7 for a metal's p."}, "notes": ["Our DFT code projects the states on free atoms' orbitals, made orthogonal by Löwdin's method, and our own script averages over energy, so counts and shares are approximate.", "A shell's centre is the mean energy of the middle 80% of its filled states, over all its element's atoms, and its marks are the means around their 10% and 90% points. Its count includes its share of the bonds, so a formally empty shell has one too.", "What a shell has below the lowest energy that is counted, as in the 2s bands of N, O and F, is left out, so its count can be short.", "Energies are from the valence-band top, and states are counted down to −12 eV, or −17 for Rb 4p. A shell may have gaps between its marks, so its centre is a mean and needn't be a level. Weight in a distant band can pull a mark far out, and the centre too.", "The shares of the highest filled and the lowest empty state are means over any states that are degenerate with them. Those within 0.3 eV can differ, since a flatter band nearby can outweigh that state.", "The rest of the states lies in shells that aren't named, such as most elements' outer s, or in no orbital, as between the atoms. Most metals' empty p shells aren't projected on, so their neighbours' counts and shares take in part of that weight.", "These states are calculated without spin–orbit coupling, which would split I 5p and Rb 4p.", "The remaining notes are on the crystal's structure and ground state.", "The gap of a halide in r²SCAN is typically 25 to 35% too narrow, by our tests.", "With spin–orbit coupling a gap in r²SCAN is usually too narrow, so it needn't be nearer the real one than the gap without."], "caution": "The crystal's structure or ground state is in some doubt; see the notes after the results.", "values": {"filled_shells": {"Rb 4p": {"electrons_per_atom": 6.0, "centre_eV": -7.94, "lower_mark_eV": -8.1, "upper_mark_eV": -7.6}, "I 5p": {"electrons_per_atom": 1.8, "centre_eV": -6.24, "lower_mark_eV": -6.5, "upper_mark_eV": -5.7}, "F 2p": {"electrons_per_atom": 5.6, "centre_eV": -2.73, "lower_mark_eV": -5.2, "upper_mark_eV": -1.3}}, "shares_within_0.3_eV_of_the_valence_band_top_percent": {"F 2p": 77, "the rest": 22}, "shares_within_0.3_eV_of_the_conduction_band_bottom_percent": {"I 5p": 59, "F 2p": 33, "the rest": 8}, "shares_of_the_highest_filled_state_percent": {"F 2p": 77, "the rest": 22}, "shares_of_the_lowest_empty_state_percent": {"I 5p": 59, "F 2p": 32, "the rest": 8}}, "structure": {"cell": {"a": 14.526, "b": 6.809, "c": 9.055, "beta": 130.62}, "sites": [["Rb", "8f", 0.1745, 0.0277, 0.2504], ["I", "4e", 0, 0.5519, 0.25], ["F", "4e", 0, 0.848, 0.25], ["F", "8f", 0.0776, 0.3684, 0.024], ["F", "8f", 0.1103, 0.3006, 0.4181], ["F", "8f", 0.1613, 0.38, 0.8251]], "relaxed_in": "r²SCAN", "starting_structure": "a calculated one from the Alexandria database"}, "ground_state": {"method": "r²SCAN", "program": "our DFT code", "energy_above_hull_meV_per_atom": 5, "magnetic_order": "none"}, "notes_on_the_results": {"notes": ["The highest energy at which Rb 4p holds most of the states is −7.75 eV, and the next band begins 1.20 eV above that.", "The remaining notes are on the crystal's structure and ground state.", "The crystal's relaxation moved far from the starting structure.", "The crystal lies 5 meV per atom above another structure of this formula, one built by analogy with a form of Cs₂IF₇, in space group P-1."]}, "run_times": {"this_property": ["Our DFT code, r²SCAN single point with density of states (20 atoms, 5×5×5 k-mesh, 10×10×10 k-mesh for the density of states): 1.8 min on 16 vCPUs (Intel Xeon)."]}}